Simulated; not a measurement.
{"title": "PH₃(g) → PH₂* + H*, at neighbouring atoms of two dimers in one row (bare Si and bare Ge) on Si(001)-2×1", "sort": "dissociative adsorption", "process": "epitaxy on Si from the vapour, or its doping, pretreatment or contamination", "equation": "PH₃(g) → PH₂* + H*", "surface": "Si(001)-2×1: rows of dimers, eight to a cell. It is clean. The site is neighbouring atoms of two dimers in one row (Si and Ge), which are bare. In the equation, * marks a group on the surface.", "molecules": ["phosphine"], "series": [{"series": "dissociative adsorption, as the site's atoms change (reaction: PH₃(g) → PH₂* + H*; crystal: Si; face: (001)-2×1; cover of the other sites: none; site: neighbouring atoms of two dimers in one row)", "what_changes": "the site's atoms", "here": "at neighbouring atoms of two dimers in one row (bare Si and bare Ge)"}, {"series": "dissociative adsorption, as the reaction changes (crystal: Si; face: (001)-2×1; cover of the other sites: none; at neighbouring atoms of two dimers in one row (bare Si and bare Ge))", "what_changes": "the reaction", "here": "PH₃(g) → PH₂* + H*"}, {"series": "dissociative adsorption, as the site changes (reaction: PH₃(g) → PH₂* + H*; crystal: Si; face: (001)-2×1; cover of the other sites: none; site's atoms: Si and Ge)", "what_changes": "the site", "here": "at neighbouring atoms of two dimers in one row (bare Si and bare Ge)"}], "method": {"slab": "The slab has 7 atomic layers, and was built at the bulk's r²SCAN+rVV10 lattice constants. Its lowest two layers are held, as is the underside's ending of H. The top's reconstruction and cover were chosen, and weren't tested against others. For this record DFT relaxed all but the 64 held atoms of the slab's 144 (GeSi₁₁₁H₃₂), in a periodic cell of 15.37 by 15.37 Å at 90° (2.36 nm²) that is 25 Å high.", "dft": "Plane-wave PAW DFT in our DFT code, with a cutoff of 510 eV (around which the plane waves fade out), the single k-point (0.25, 0.25), Gaussian smearing of 0.02 eV and a dipole correction. Each gas is one molecule in a box, at the same cutoff. Structures were converged on r²SCAN+rVV10's own forces, to 0.03 eV/Å unless a doubt says otherwise, by our optimiser, in which a learned potential only chooses the next point. Each energy is then a single point with a search for lower electronic states, magnetic ones included. The values in HSE06-D3(BJ), rev-vdW-DF2 and RPBE are such single points on r²SCAN+rVV10's structures, and not those methods' own minima or saddles. RPBE has no dispersion term, so can put a state that dispersion binds, as it does a large adsorbed molecule, far too high.", "search": "Paths were searched with the potential PET-MAD (PET-MAD-S 1.6, learned from r²SCAN without spin), with D3(BJ) added. From 2 choices of reacting atoms it relaxed 97 poses with the bonds half made, tried to climb from 10 of them to saddles, and drove the bonds from 10 other starts, and found 19 paths, repeats included. The choices were of these sorts: PH₂ goes to the Si atom and H to the Ge atom; PH₂ goes to the Ge atom and H to the Si atom. 3 of the lowest paths were then tried in DFT. The record gives one that runs downhill from the gas if there is one, and otherwise the lowest, preferring those without side reactions. Each saddle has a negative curvature in DFT, and was followed down on both sides. A lower path, or another reaction altogether, may exist. Any barrier between the gas and the path's start wasn't searched for in DFT.", "zero_point_terms": "They are harmonic, from the vibrations of 11 atoms at and around the reacting bonds, with all the others held. Each is for r²SCAN+rVV10's own states, and needn't suit a method whose value is between others.", "warnings": "The optimiser's points go through the program's interface for dynamics, which can warn of a trajectory's energy whenever the search jumps to an unrelated structure. A real change of electronic state at a given structure shows against its single point, and is then listed as a doubt."}, "known_errors": ["This sort of step missed our check against measurements. Against 3 measured activation energies of hydrides' and HCl's sticking on Si(001) and Ge(001), with zero-point terms added and the lowest of our mechanisms for each, r²SCAN+rVV10 was off by 0.33 eV on average (98% of their mean size), and too low in each. On the same structures the error was 0.26 eV (77%) in HSE06-D3(BJ), 0.21 eV (62%) in rev-vdW-DF2, 0.19 eV (57%) in RPBE. An apparent activation energy of sticking is only a rough measure of the saddle's energy from the gas.", "In 94 random steps of this kind, a second search with two to four times the tries found a path more than 0.1 eV lower, or one with no barrier, in 6, where barriers averaged 1.0 eV. Six slower ones hadn't ended, and neither search can find a mechanism that wasn't among its routes.", "On our structures, mostly of non-metals, VASP's single points repeated 133 of r²SCAN+rVV10's barriers to 0.008 eV on average (1% of their mean size), and 159 reaction energies to 0.012 eV (1%). A finer k-mesh moved such values by under 0.01 eV on average (under 1%), and by 0.17 eV at most.", "Energies are electronic ones, extrapolated to no smearing, with no zero-point, thermal or entropy terms and no spin–orbit coupling. They hold for this slab and coverage, and the slab's size wasn't varied for this case."], "doubts": ["Some of these results are doubtful; see the notes after them."], "reacting_bonds": {"site_and_mechanism": "PH₂ goes to the Si atom and H to the Ge atom", "bonds_to_form": ["P145–Si11", "H146–Ge15"], "bonds_to_break": ["P145–H146"]}, "outcome": "One saddle was found on the path.", "values": [{"quantity": "barrier", "definition": "The energy of the saddle less that of the path's start.", "eV": {"r²SCAN+rVV10": 0.58, "HSE06-D3(BJ)": 0.71, "rev-vdW-DF2": 0.6, "RPBE": 0.62}, "agreement": "The slab's 3 methods with dispersion span 0.13 eV, or 22% of r²SCAN+rVV10's value.", "zero_point_term_to_add_eV": {"r²SCAN+rVV10": -0.12}}, {"quantity": "saddle's energy from the gas", "definition": "The energy of the saddle less that of the reactants apart. It's negative where the saddle lies below the gas's level.", "eV": {"r²SCAN+rVV10": -0.69, "HSE06-D3(BJ)": -0.69, "rev-vdW-DF2": -0.51, "RPBE": -0.05}, "agreement": "The slab's 3 methods with dispersion agree on the sign, and span 0.18 eV, or 26% of r²SCAN+rVV10's value. RPBE, without dispersion, has the same sign as r²SCAN+rVV10.", "zero_point_term_to_add_eV": {"r²SCAN+rVV10": -0.02}}, {"quantity": "reverse barrier", "definition": "The energy of the saddle less that of the path's end.", "eV": {"r²SCAN+rVV10": 1.12, "HSE06-D3(BJ)": 1.13, "rev-vdW-DF2": 0.82, "RPBE": 0.89}, "agreement": "The slab's 3 methods with dispersion span 0.31 eV, or 28% of r²SCAN+rVV10's value.", "zero_point_term_to_add_eV": {"r²SCAN+rVV10": -0.07}}, {"quantity": "adsorption energy", "definition": "The energy of the path's start less that of the reactants apart. It's negative where the gas binds. In that state Si11–P145 formed already, though none of the step's bonds has parted. Only places near the reacting sites were searched.", "eV": {"r²SCAN+rVV10": -1.27, "HSE06-D3(BJ)": -1.4, "rev-vdW-DF2": -1.1, "RPBE": -0.67}, "agreement": "The slab's 3 methods with dispersion agree on the sign, and span 0.30 eV, or 24% of r²SCAN+rVV10's value. RPBE, without dispersion, has the same sign as r²SCAN+rVV10.", "zero_point_term_to_add_eV": {"r²SCAN+rVV10": 0.1}}, {"quantity": "reaction energy", "definition": "The energy of the path's end less that of the reactants apart. It's negative where the step releases energy. The product is the minimum in which this path ends, relaxed again from a start with unpaired spins, and may not be the lowest.", "eV": {"r²SCAN+rVV10": -1.81, "HSE06-D3(BJ)": -1.81, "rev-vdW-DF2": -1.33, "RPBE": -0.94}, "agreement": "The slab's 3 methods with dispersion agree on the sign, and span 0.48 eV, or 27% of r²SCAN+rVV10's value. RPBE, without dispersion, has the same sign as r²SCAN+rVV10.", "zero_point_term_to_add_eV": {"r²SCAN+rVV10": 0.05}}], "rate_constants": {"about": "log₁₀ of rates in s⁻¹ over one saddle at one site, by harmonic transition-state theory. Each takes its method's energies, and r²SCAN+rVV10's quantum vibrations of the atoms that the zero-point terms cover, with those under 50 cm⁻¹ raised to that. The spread is that of the methods with dispersion. It isn't the whole error, since tunnelling, other paths, anharmonic motion and the other atoms' entropy are left out. None is given where a barrier is too low for the theory, or from a molecule that the method binds by under 3kT. They haven't been checked against measurements, and aren't rates of growth or etching.", "tables": [{"of": "From the gas over the saddle. It's for a free site and an ideal gas at 1 Torr, and holds while adsorbed molecules mostly desorb again. None is given where they would mostly fill the site.", "rates": [{"celsius": 800, "log10_per_second": {"r²SCAN+rVV10": null, "HSE06-D3(BJ)": null, "rev-vdW-DF2": 4.5, "RPBE": 2.3}}, {"celsius": 1000, "log10_per_second": {"r²SCAN+rVV10": null, "HSE06-D3(BJ)": null, "rev-vdW-DF2": 4.2, "RPBE": 2.4}}]}, {"of": "From the path's start over the saddle. The molecule can desorb instead, so this doesn't rank gases by how readily they react.", "rates": [{"celsius": 400, "log10_per_second": {"r²SCAN+rVV10": 8.8, "HSE06-D3(BJ)": 7.9, "rev-vdW-DF2": 8.7, "RPBE": 8.6}, "spread_in_decades": 0.9}, {"celsius": 600, "log10_per_second": {"r²SCAN+rVV10": 9.7, "HSE06-D3(BJ)": 8.9, "rev-vdW-DF2": 9.6, "RPBE": 9.5}, "spread_in_decades": 0.8}, {"celsius": 800, "log10_per_second": {"r²SCAN+rVV10": 10.2, "HSE06-D3(BJ)": 9.6, "rev-vdW-DF2": 10.1, "RPBE": 10.0}, "spread_in_decades": 0.6}, {"celsius": 1000, "log10_per_second": {"r²SCAN+rVV10": 10.6, "HSE06-D3(BJ)": 10.1, "rev-vdW-DF2": 10.5, "RPBE": 10.5}, "spread_in_decades": 0.5}]}, {"of": "Backwards from the path's end over the saddle.", "rates": [{"celsius": 400, "log10_per_second": {"r²SCAN+rVV10": 4.6, "HSE06-D3(BJ)": 4.6, "rev-vdW-DF2": 6.8, "RPBE": 6.4}, "spread_in_decades": 2.2}, {"celsius": 600, "log10_per_second": {"r²SCAN+rVV10": 6.5, "HSE06-D3(BJ)": 6.4, "rev-vdW-DF2": 8.2, "RPBE": 7.8}, "spread_in_decades": 1.8}, {"celsius": 800, "log10_per_second": {"r²SCAN+rVV10": 7.6, "HSE06-D3(BJ)": 7.6, "rev-vdW-DF2": 9.0, "RPBE": 8.7}, "spread_in_decades": 1.4}, {"celsius": 1000, "log10_per_second": {"r²SCAN+rVV10": 8.4, "HSE06-D3(BJ)": 8.4, "rev-vdW-DF2": 9.6, "RPBE": 9.4}, "spread_in_decades": 1.2}]}]}, "notes": ["HSE06-D3(BJ)'s values are less sure, since the program warned of the surface before the step, the path's start, the saddle and the path's end (dispersion reference change)."], "states": {"about": "All of these are r²SCAN+rVV10's, unless a key names another method. An atom's number is its place in the cell, and a bonded neighbour is any atom within about 1.3 times the sum of the covalent radii, which at a saddle can be a mere contact. Energies count from the surface before the step, with any arriving gas far away. An imaginary wavenumber is from DFT's curvature along a direction that the optimiser's model gave, so its size is a lower limit. Stiff vibrations are the harmonic ones above 1300 cm⁻¹, of the atoms around the reacting bonds alone. Bader's charges are left out where their basins were doubtful, and on a slab with covalent bonds between like atoms, where their signs can mislead. Löwdin's are on another scale, and are too positive by the electrons that their orbitals miss, as their mean shows. Atoms' moments are Hirshfeld's. A slab's gap and edges are those of the whole thin slab at its k-points, surface states and underside included, so they aren't the material's own. Those points omit Γ, so they can overstate even the slab's gap, and serve only to compare states. Where a molecule has no bound empty level, its LUMO is a state of its box. The dipole is the whole cell's, and is positive where its positive end is on top.", "in_order": [{"state": "the surface before the step", "is": "a minimum", "bonded_neighbours_Å": {"Si11": "Si27 2.32, Si23 2.33, Si12 2.34", "Ge15": "Si16 2.45, Si27 2.47, Si31 2.47"}, "loewdin_charges_e": {"Si11": 0.24, "Ge15": -0.16, "mean of all atoms": 0.04}, "gap_eV": {"r²SCAN+rVV10": 0.59, "HSE06-D3(BJ)": 0.97}, "band_edges_from_the_vacuum_eV": {"r²SCAN+rVV10": {"highest_filled": -5.33, "lowest_empty": -4.74}, "HSE06-D3(BJ)": {"highest_filled": -5.49, "lowest_empty": -4.53}}, "dipole_e_Å": -0.3}, {"state": "the arriving gas", "is": "a molecule of PH₃", "lengths_Å": {"P145–H146": 1.42}, "stiff_vibrations_per_cm": [2395, 2403, 2405], "bonded_neighbours_Å": {"P145": "H146 1.42, H147 1.42, H148 1.42", "H146": "P145 1.42"}, "loewdin_charges_e": {"P145": 0.06, "H146": 0.04, "mean of all atoms": 0.05}, "homo_lumo_gap_eV": {"r²SCAN+rVV10": 6.77, "HSE06-D3(BJ)": 6.92}}, {"state": "the path's start", "is": "a minimum", "energy_eV": -1.27, "lengths_Å": {"P145–Si11": 2.29, "H146–Ge15": 3.61, "P145–H146": 1.41}, "stiff_vibrations_per_cm": [2372, 2456, 2470], "bonded_neighbours_Å": {"Si11": "P145 2.29, Si27 2.36, Si23 2.36, Si12 2.43", "Ge15": "Si16 2.44, Si31 2.46, Si27 2.47", "P145": "H147 1.41, H146 1.41, H148 1.41, Si11 2.29", "H146": "P145 1.41"}, "loewdin_charges_e": {"Si11": 0.11, "Ge15": -0.24, "P145": 0.47, "H146": 0.08, "mean of all atoms": 0.04}, "gap_eV": {"r²SCAN+rVV10": 0.62, "HSE06-D3(BJ)": 1.0}, "dipole_e_Å": 0.2}, {"state": "the saddle", "is": "a saddle", "energy_eV": -0.69, "lengths_Å": {"P145–Si11": 2.26, "H146–Ge15": 1.81, "P145–H146": 1.8}, "angles_deg": {"H146–P145–Si11": 99, "P145–H146–Ge15": 141}, "imaginary_wavenumber_per_cm": 879, "stiff_vibrations_per_cm": [2398, 2427], "bonded_neighbours_Å": {"Si11": "P145 2.26, Si27 2.37, Si23 2.37, Si12 2.44", "Ge15": "H146 1.81, Si16 2.42, Si31 2.43, Si27 2.43", "P145": "H147 1.41, H148 1.41, H146 1.80, Si11 2.26", "H146": "P145 1.80, Ge15 1.81"}, "loewdin_charges_e": {"Si11": 0.12, "Ge15": -0.14, "P145": 0.21, "H146": 0.05, "mean of all atoms": 0.04}, "gap_eV": {"r²SCAN+rVV10": 0.56, "HSE06-D3(BJ)": 0.92}, "dipole_e_Å": 0.0}, {"state": "the path's end", "is": "a minimum", "energy_eV": -1.81, "lengths_Å": {"P145–Si11": 2.27, "H146–Ge15": 1.53, "P145–H146": 3.81}, "stiff_vibrations_per_cm": [2080, 2338, 2360], "bonded_neighbours_Å": {"Si11": "P145 2.27, Si27 2.35, Si23 2.36, Si12 2.40", "Ge15": "H146 1.53, Si31 2.40, Si27 2.40, Si16 2.44", "P145": "H147 1.42, H148 1.43, Si11 2.27", "H146": "Ge15 1.53"}, "loewdin_charges_e": {"Si11": 0.15, "Ge15": 0.05, "P145": -0.01, "H146": 0.0, "mean of all atoms": 0.04}, "moments_muB": {"cell": 0.0, "Si16": -0.57, "Si12": 0.55}, "gap_eV": {"r²SCAN+rVV10": 0.58, "HSE06-D3(BJ)": 0.94}, "dipole_e_Å": -0.24}]}, "structures": {"about": "Positions in Å of the reacting groups and the atoms that hold them, with the vacuum along +z. The slab is periodic in its plane, so two bonded atoms may be printed a cell apart. The minima and saddles are r²SCAN+rVV10's.", "the path's start": "Si11 8.54 7.69 14.75; Si12 10.90 7.69 15.32; Ge15 8.26 11.51 15.38; Si16 10.55 11.52 14.55; Si23 7.81 5.67 13.76; Si27 7.81 9.70 13.77; Si31 7.78 13.35 13.81; P145 7.44 7.67 16.76; H146 7.71 8.75 17.63; H147 7.67 6.55 17.59; H148 6.03 7.70 16.66", "the saddle": "Si11 8.51 7.73 14.89; Si12 10.91 7.71 15.30; Ge15 8.32 11.45 15.18; Si16 10.66 11.50 14.53; Si23 7.80 5.72 13.85; Si27 7.83 9.62 13.65; Si31 7.75 13.39 13.82; P145 7.67 8.55 16.83; H146 7.96 10.30 16.53; H147 8.03 7.80 17.97; H148 6.27 8.38 16.82", "the path's end": "Si11 8.35 7.66 14.99; Si12 10.75 7.69 14.93; Ge15 8.42 11.52 15.03; Si16 10.86 11.56 14.94; Si23 7.80 5.70 13.80; Si27 7.78 9.58 13.77; Si31 7.78 13.45 13.75; P145 7.61 7.83 17.13; H146 7.86 11.57 16.46; H147 7.81 6.45 17.41; H148 6.24 7.63 16.76"}, "notes_on_the_results": {"doubts": ["A further relaxation, which began with an unpaired electron on each lone dangling bond, lowered the path's end by 0.19 eV in r²SCAN+rVV10, and the values use that form. The way to it wasn't calculated, and any other state with two such bonds may be too high by about as much."]}, "run_times": ["relaxations with the learned potential PET-MAD and D3(BJ) (144 atoms): 31 s on 8 vCPUs (Intel Xeon).", "r²SCAN+rVV10 relaxation in our DFT code, with the learned potential PET-MAD choosing the steps, 6 runs (144 to 150 atoms): 48 to 329 s each on 16 vCPUs (AMD EPYC, Intel Xeon).", "r²SCAN+rVV10 single point in our DFT code, with a search for lower electronic states, 8 runs (144 to 148 atoms): 132 to 378 s each on 16 vCPUs (AMD EPYC, Intel Xeon).", "search for the step's paths with the learned potential PET-MAD and D3(BJ) (148 atoms): 2,493 s on 16 vCPUs (Intel Xeon).", "r²SCAN+rVV10 relaxation of a molecule in our DFT code, with the learned potential PET-MAD choosing the steps, 2 runs (4 atoms): 12 to 22 s each on 8 vCPUs (AMD EPYC).", "r²SCAN+rVV10 single point of a molecule in our DFT code, with a search for lower electronic states (4 atoms): 16 s on 8 vCPUs (AMD EPYC).", "r²SCAN+rVV10 search for saddles and their ends in our DFT code, with the learned potential PET-MAD choosing the steps (148 atoms): 923 s on 16 vCPUs (AMD EPYC).", "rev-vdW-DF2 single point of a molecule in our DFT code, with a search for lower electronic states (4 atoms): 9 s on 8 vCPUs (AMD EPYC).", "RPBE single point of a molecule in our DFT code, with a search for lower electronic states (4 atoms): 6 s on 8 vCPUs (AMD EPYC).", "HSE06-D3(BJ) single point of a molecule in our DFT code, with a search for lower electronic states (4 atoms): 10 s on 8 vCPUs (AMD EPYC).", "rev-vdW-DF2 single point in our DFT code, with a search for lower electronic states (144 atoms): 59 s on 16 vCPUs (AMD EPYC).", "RPBE single point in our DFT code, with a search for lower electronic states (144 atoms): 63 s on 16 vCPUs (Intel Xeon).", "HSE06-D3(BJ) single point in our DFT code, with a search for lower electronic states (144 atoms): 21 s on one H200.", "rev-vdW-DF2 single points on 3 structures in our DFT code, with a search for lower electronic states (148 atoms): 661 s on 16 vCPUs (Intel Xeon).", "RPBE single points on 3 structures in our DFT code, with a search for lower electronic states (148 atoms): 213 s on 16 vCPUs (AMD EPYC).", "HSE06-D3(BJ) single points on 3 structures in our DFT code, with a search for lower electronic states (148 atoms): 1,597 s on 16 vCPUs (AMD EPYC).", "r²SCAN+rVV10 force constants by finite differences in our DFT code, 4 runs (144 to 148 atoms): 428 to 8,002 s each on 16 vCPUs (AMD EPYC, Intel Xeon).", "r²SCAN+rVV10 force constants by finite differences in our DFT code (4 atoms): 36 s on 8 vCPUs (AMD EPYC)."]}